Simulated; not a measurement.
{"formula": "Y3InO6", "space_group": "R-3", "property": "dielectric response", "method": {"name": "r²SCAN perturbation theory, at 0 K", "program": "dft", "known_error": "In our tests against measurements, in r²SCAN, electronic permittivities of main-group and closed-shell compounds were typically 4% too high (65 crystals), and static ones under 20 were 4% off (85, mostly measured at room temperature)."}, "notes": ["The indices and the reflectance, at normal incidence, hold well below the gap and above the vibrations, and the polarisability is by Clausius and Mossotti's relation. A single permittivity is a mean over directions, and the single index and the reflectance follow from the mean electronic permittivity. The principal indices are listed lowest first, and the birefringence is their spread.", "Tensors have x along a and y in the plane of a and b, and a Born tensor is that of the atom at its site's listed position, with a row for each direction of the field. An element's sites are numbered in the structure's order.", "The listed frequencies are harmonic, at Γ and transverse, with each degenerate set given once. Stability away from Γ wasn't calculated.", "The remaining notes are on the crystal's structure and ground state.", "The gap in r²SCAN is typically 20 to 30% too narrow, by our tests."], "caution": "The crystal's structure or ground state is in some doubt; see the notes after the results.", "values": {"static_permittivity": 11.6, "electronic_permittivity": 3.8, "ionic_permittivity": 7.76, "refractive_index": 1.95, "principal_refractive_indices": [1.936, 1.955, 1.955], "birefringence": 0.02, "reflectance_below_the_gap": 0.104, "electronic_polarisability_Å3_per_formula_unit": 16.7, "static_permittivity_tensor": [[12.1, 0, 0], [0, 12.1, 0], [0, 0, 10.5]], "electronic_permittivity_tensor": [[3.82, 0, 0], [0, 3.82, 0], [0, 0, 3.75]], "born_charges_e": [{"site": "Y", "mean": 3.62, "tensor": [[3.9, 0.08, 0.11], [0.1, 3.47, -0.01], [0.05, -0.06, 3.49]]}, {"site": "In1", "mean": 3.21, "tensor": [[3.0, -0.02, 0], [0.02, 3.0, 0], [0, 0, 3.63]]}, {"site": "In2", "mean": 3.29, "tensor": [[3.57, 0.09, 0], [-0.09, 3.57, 0], [0, 0, 2.74]]}, {"site": "O1", "mean": -2.34, "tensor": [[-2.12, -0.09, 0.01], [-0.05, -2.14, 0.23], [0.08, 0.25, -2.76]]}, {"site": "O2", "mean": -2.36, "tensor": [[-2.59, 0.06, -0.1], [0.03, -2.7, 0.18], [-0.09, 0.18, -1.79]]}], "infrared_active_frequencies_cm-1": [98, 108, 143, 169, 173, 209, 243, 266, 292, 317, 340, 346, 353, 360, 402, 410, 454, 492, 562, 573], "permittivity_that_each_adds": [0.02, 0.04, 0.01, 0.0, 0.03, 0.04, 0.21, 0.04, 1.8, 0.55, 2.14, 0.04, 1.07, 0.56, 0.57, 0.31, 0.13, 0.11, 0.04, 0.04], "other_optical_frequencies_cm-1": [149, 166, 180, 201, 241, 254, 267, 299, 328, 359, 367, 373, 404, 437, 472, 561, 579, 614], "highest_polar_longitudinal_frequency_cm-1": 628}, "structure": {"cell": {"a": 9.52, "c": 11.063}, "sites": [["Y", "18f", 0.0407, 0.2665, 0.2065], ["In", "3a", 0, 0, 0], ["In", "3b", 0, 0, 0.5], ["O", "18f", 0.0267, 0.2136, 0.4028], ["O", "18f", 0.028, 0.1872, 0.8752]], "relaxed_in": "r²SCAN", "starting_structure": "a calculated one from the Alexandria database"}, "ground_state": {"method": "r²SCAN", "program": "dft", "energy_above_hull_meV_per_atom": 9, "magnetic_order": "none"}, "notes_on_the_results": {"notes": ["Of the 7.76 that the ions add to the mean permittivity, 2.14 comes from the vibration at 340 cm⁻¹ (kinetic energy 86% O), 1.80 from that at 292 cm⁻¹ (77% O and 18% Y) and 1.07 from that at 353 cm⁻¹ (90% O). The lowest vibration that adds 0.1 or more is at 243 cm⁻¹ (65% Y, 22% In and 12% O), and adds 0.21. The polar vibrations' mean frequency, weighted by what each adds and taken over inverse squares, is 329 cm⁻¹. That leaves out those under 173 cm⁻¹, which together add only 0.08.", "The lowest optical vibration's kinetic energy is 57% Y, 27% In and 16% O, and the highest one's 99% O.", "The structure's symmetry forbids piezoelectricity.", "The remaining notes are on the crystal's structure and ground state.", "Learned potentials relaxed some other structures of this formula and put them higher, and DFT didn't calculate them, so one may still be lower."]}, "run_times": {"this_property": ["r²SCAN DFPT Γ-point phonons, permittivity and Born charges with their ground state (20 atoms, 32 k-points, further k-points of its own for the field's response): 24 s on 16 vCPUs (AMD EPYC)."]}}